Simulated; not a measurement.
{"formula": "KV2O4(IO3)3", "space_group": "Ima2", "property": "a U for most anions' p and metals' d shells, and the gap", "method": {"name": "ACBN0, starting from the crystal as relaxed in r²SCAN", "program": "Octopus 16.4; Quantum ESPRESSO 7.5", "run_in": "PBEsol+U by ACBN0", "as_run": ["Octopus calculated a U, less its J, for each shell below, from its own orbitals and occupations by ACBN0, self-consistently in PBEsol, without spin or spin–orbit coupling and with no atom moved."], "by_quantity": ["band gap: PBEsol with ACBN0's U's"], "in_general": "ACBN0 gives most anions' p shells and most metals' filled or filling d shells a U, from their Hartree–Fock energy, self-consistently in PBEsol without spin–orbit coupling. Its orbitals aren't orthogonalised, which can change gaps by 1 eV. A magnet starts from its ground state's order, and its orbitals' states aren't searched. On 67 crystals, four magnetic, our tests missed measured gaps by 0.5 eV on average, and by up to 2.4. Octopus calculates the U's and the bands, and Quantum ESPRESSO checks the gap with the same U's. Our own scripts read the gaps from them."}, "notes": ["Octopus calculated a U, less its J, for each shell below, from its own orbitals and occupations by ACBN0, self-consistently in PBEsol, without spin or spin–orbit coupling and with no atom moved.", "The band edges were sought on the k-mesh, and at the ground state's own edges and nearest valleys."], "structure": {"cell": {"a": 13.806, "b": 10.267, "c": 8.093}, "sites": [["K", "4b", 0.25, 0.1064, 0.0047], ["V", "8c", 0.129, 0.017, 0.4594], ["I", "4b", 0.25, 0.7199, 0.2141], ["I", "8c", 0.0113, 0.2457, 0.2268], ["O", "4a", 0, 0, 0.5043], ["O", "4b", 0.25, 0.5191, 0.8795], ["O", "4b", 0.25, 0.6525, 0.4179], ["O", "8c", 0.0408, 0.1581, 0.9037], ["O", "8c", 0.1005, 0.11, 0.2551], ["O", "8c", 0.0973, 0.6597, 0.7982], ["O", "8c", 0.1496, 0.6175, 0.1309], ["O", "8c", 0.1531, 0.141, 0.5743]], "relaxed_in": "r²SCAN", "starting_structure": "a measured one from the Crystallography Open Database"}, "values": {"band_gap_by_ACBN0_in_eV": 1.83, "mean_U_of_the_most_electronegative_anion's_p_shell_by_ACBN0_in_eV": 7.3}, "notes_on_the_results": {"notes": ["Hubbard U: V 3d 0.24, I1 5p 0.44, I2 5p 0.33, O1 2p 7.51, O2 2p 7.56, O3 2p 7.15, O4 2p 7.16, O5 2p 7.19, O6 2p 7.12, O7 2p 7.24 and O8 2p 7.46 eV. No other shell gets one. A state counts towards a U by its share on that shell, so the U is smaller, often by half, where the shell's band mixes with another.", "Band gap: those U's give 1.83 eV (Quantum ESPRESSO, which checks it, gives 1.83 eV). It is direct. In plain PBEsol, on the same structure, the gap is 1.65 eV."]}, "run_times": {"this_calculation": ["Octopus, PBEsol ACBN0 self-consistent DFT+U ground state with a second run without U (38 atoms, 2×2×2 k-mesh, 48×56×56 real-space grid): 3.6 h on 32 vCPUs (Intel Xeon)."]}}